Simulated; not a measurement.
{"formula": "KSr2PuO6", "space_group": "P2_1/c", "property": "magnetic ground state among collinear orders", "method": {"name": "r²SCAN+U (U = 1 eV on Pu)", "program": "dft", "known_error": "Our tests don't give its error for the magnetic order of a compound of Np or Pu, and it can choose the wrong order, or give one to a crystal that really has none."}, "notes": ["The moments are spins alone, and a site's is that within a sphere whose radius is about 0.4 of its atom's shortest bond.", "A label such as O1 counts that element's sites, in the structure's order.", "The values with spin–orbit coupling rest on a further run, with no atom moved and the spins started along c. All the others leave it out. A small change in an actinide's spin doesn't show that the coupling matters little.", "The moments on plutonium are the spins alone, without the orbital moment, which opposes the spin and is usually as large or larger. The real moments on plutonium, and their order, may be quite different, or they may vanish.", "With spin–orbit coupling a gap in r²SCAN+U is usually too narrow, so it needn't be nearer the real one than the gap without."], "caution": "Some of these results are doubtful; see the notes after them.", "structure": {"cell": {"a": 5.971, "b": 6.35, "c": 10.328, "beta": 123.47}, "sites": [["K", "2a", 0, 0, 0], ["Sr", "4e", 0.2164, 0.0496, 0.7338], ["Pu", "2d", 0.5, 0, 0.5], ["O", "4e", 0.1873, 0.1621, 0.4641], ["O", "4e", 0.2462, 0.7483, 0.8988], ["O", "4e", 0.4236, 0.0924, 0.2941]], "relaxed_in": "r²SCAN+U (U = 1 eV on Pu)", "starting_structure": "a calculated one from the Alexandria database"}, "values": {"magnetic_order": "ferromagnetic", "kind_of_order_is_decided_in_this_method": false, "net_moment_μB_per_formula_unit": 1.0, "magnetisation_T": 0.071, "site_moments_μB": {"Pu": 1.24, "O1": -0.08, "O2": -0.08, "O3": -0.08}, "with_spin_orbit": {"sizes_of_spin_moments_μB": {"Pu": 1.13}, "net_spin_moment_μB_per_formula_unit": 0.97}, "without_it_on_the_same_k_points": {"sizes_of_spin_moments_μB": {"Pu": 1.24}, "net_spin_moment_μB_per_formula_unit": 1.0}, "list_of_orders": [{"order": "parallel spins", "energy_meV_per_magnetic_atom": 0}, {"order": "spins opposed in none of the Pu–Pu pairs at 5.97 Å, half at 6.06 Å and all at 6.35 Å", "energy_meV_per_magnetic_atom": 0.1}, {"order": "spins opposed in all of the Pu–Pu pairs at 5.97 Å, none at 6.06 Å and none at 6.35 Å", "energy_meV_per_magnetic_atom": 0.2}, {"order": "spins opposed in none of the Pu–Pu pairs at 5.97 Å, half at 6.06 Å and none at 6.35 Å", "energy_meV_per_magnetic_atom": 0.3}]}, "ground_state": {"method": "r²SCAN+U", "program": "dft", "energy_above_hull_meV_per_atom": 0}, "notes_on_the_results": {"notes": ["By their coarse meshes of k-points, the list's energies can be several meV off.", "The lowest orders that were compared lie within 1 meV per magnetic atom of each other, so in this method the crystal would order only below about 10 K, if at all, unless other pairs of spins couple more strongly.", "The magnetic order is undecided, since the lowest states are too close to rank with confidence. One of them has opposed spins and no net moment, and the values are for another.", "This is the lowest state found from nine collinear starts. The list's distances and energies, per Pu, are from rougher runs with fewer k-points, on the structure relaxed from parallel spins. With the full k-points, and relaxed only where that promised a gain, the best other state of short period (spins opposed in all of the pairs at 5.97 Å, none at 6.06 Å and none at 6.35 Å) lies 0.2 meV per Pu higher. An order that turns over less often, as with two layers up and two down, or unevenly, as with one spin in four, lies closer to parallel spins, at +0.1 meV per Pu with the full k-points, but isn't counted as the best other state. The gap depends on the order: in r²SCAN+U and on the same k-points, another state, with opposed spins and no net moment, has a gap that is 0.06 eV wider. The list leaves out further states, from +0.3 up.", "The electrons with a U may settle in several states, and this is the lowest that a search found in this cell."]}}